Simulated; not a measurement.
{"formula": "Sr2MnRh4As3", "space_group": "P-4m2", "property": "relaxed structure and formation energy", "method": {"name": "r²SCAN", "program": "dft", "known_error": "On magnetic metals in our tests, it missed measured formation enthalpies by 0.08 eV per atom and volumes by 2% on average. Its competing phases and elements may have used any of our builds. Put on one zero, their energies agreed within 0.13 meV per atom in nine of ten, but about one magnetic run in fifty ended in another state."}, "notes": ["A learned potential took the relaxation's first steps, and DFT finished it. No distortion of lower symmetry was looked for, except any that an order of spins or orbitals brings, so the crystal may be unstable against one.", "The hull is built from a list of measured and predicted phases of these elements, in the same method. Most of those were relaxed by a learned potential and then loosely by DFT, which in a few left the potential's cell as it was.", "In our tests the cohesive energies of 22 transition metals missed by 0.4 eV per atom on average, and a compound carries its elements' errors in proportion.", "The states at the Fermi level are averaged over about 0.1 eV.", "A label such as Rh1 counts that element's sites, in the structure's order.", "Our list of phases has no other structure of this formula, so none was compared.", "r²SCAN can give a metal moments that are too large, or that the real one lacks, and can choose the wrong order."], "values": {"formation_energy_eV_per_atom": -0.809, "energy_above_hull_meV_per_atom": 24, "cohesive_energy_eV_per_atom": 4.53, "band_gap_eV": 0.0, "states_at_fermi_level_per_eV_per_atom": 0.47, "unenhanced_sommerfeld_coefficient_mJ_per_K2_per_mol_of_atoms": 1.12, "density_g_per_cm3": 7.78, "volume_Å3_per_atom": 18.49, "magnetic_order": "antiferromagnetic", "kind_of_order_is_decided_in_this_method": true, "net_moment_μB_per_formula_unit": 0.0, "dimensions_of_bonding": 3, "is_polar": false, "nearest_neighbours_Å": {"Rh–As": 2.46, "Mn–Rh": 2.5, "Sr–As": 3.23}, "neighbours": {"Sr": "6 As (4 at 3.23 and 2 at 3.33 Å), 4 Rh at 3.24 Å and 2 Mn at 3.33 Å [SrAs₆ trigonal prism; 1 more As at 3.97 Å]", "Mn": "4 Rh at 2.50 Å and 4 As at 2.99 Å", "Rh1 and Rh2": "4 As at 2.52 Å and 4 Rh at 2.99 Å [RhAs₄ tetrahedron, angles 107 to 114°]", "Rh3": "3 As (1 at 2.46 and 2 at 2.50 Å) and 2 Mn at 2.50 Å [RhAs₃, flat, with angles of 116 and 122°]", "As1": "4 Rh at 2.50 Å, 4 Mn at 2.99 Å and 4 Sr at 3.33 Å", "As2": "5 Rh (1 at 2.46 and 4 at 2.52 Å) and 4 Sr at 3.23 Å"}, "lowest_mixture_of_other_formulas": [{"formula": "SrRh2As2", "space_group": "I4/mmm", "share_of_atoms": 0.4, "formation_energy_eV_per_atom": -0.89, "structure_is_from": "the Materials Project"}, {"formula": "SrRhAs", "space_group": "P2_13", "share_of_atoms": 0.36, "formation_energy_eV_per_atom": -0.998, "structure_is_from": "OQMD"}, {"formula": "Mn5Rh6As", "space_group": "Immm", "share_of_atoms": 0.24, "formation_energy_eV_per_atom": -0.487, "structure_is_by_analogy": true}], "energy_above_that_mixture_meV_per_atom": 24}, "structure": {"cell": {"a": 4.23, "c": 10.33}, "sites": [["Sr", "2g", 0, 0.5, 0.2489], ["Mn", "1a", 0, 0, 0], ["Rh", "1c", 0.5, 0.5, 0.5], ["Rh", "1d", 0, 0, 0.5], ["Rh", "2g", 0, 0.5, 0.8715], ["As", "1b", 0.5, 0.5, 0], ["As", "2g", 0, 0.5, 0.6333]], "relaxed_in": "r²SCAN", "before_relaxation": {"source": "a calculated one from the Alexandria database", "space_group": "P-4m2", "cell": {"a": 4.23, "c": 10.563}, "sites": [["Sr", "2g", 0, 0.5, 0.2481], ["Mn", "1a", 0, 0, 0], ["Rh", "1c", 0.5, 0.5, 0.5], ["Rh", "1d", 0, 0, 0.5], ["Rh", "2g", 0, 0.5, 0.8672], ["As", "1b", 0.5, 0.5, 0], ["As", "2g", 0, 0.5, 0.6321]]}}, "notes_on_the_results": {"notes": ["Through its 6 As, Sr shares faces with 2 Sr, edges with 2 Sr, 2 Mn and 9 Rh, and corners with 8 Sr (Sr–As–Sr 127 to 136°), 4 Mn and 10 Rh. Through its 4 As, Mn shares edges with 4 Sr, 4 Mn and 4 Rh, and corners with 8 Sr, 4 Mn (Mn–As–Mn 180°) and 8 Rh. Through their 4 As, Rh1 and Rh2 each share edges with 4 Sr and 4 Rh, and corners with 8 Sr and 8 Rh (Rh–As–Rh 114 to 123°). Through its 3 As, Rh3 shares edges with 5 Sr and 2 Mn, and corners with 2 Sr, 4 Mn and 10 Rh (Rh–As–Rh 106 to 123°).", "The formation energy is relative to fcc Sr (ferromagnetic in r²SCAN, unlike the real metal; the moments lower that metal by about 8 meV per Sr atom), antiferromagnetic δ-Mn (lower in r²SCAN than its usual form), fcc Rh and black As (not its usual form)."]}, "run_times": {"relaxation_and_ground_state": ["The learned potential PET-OMat, first guess at the structure, which DFT may not use (10 atoms): 7 s on 4 vCPUs (AMD EPYC).", "r²SCAN single point, 3 runs (10 atoms, spin-polarised): from 17 s (64 k-points) to 29 s (324 k-points, light settings) on 4 vCPUs (AMD EPYC), summing to 67 s.", "r²SCAN single point, 8 runs (spin-polarised): from 12 s (20 atoms, 128 k-points, light settings) to 59 s (40 atoms, 81 k-points, light settings) on 16 vCPUs (AMD EPYC), summing to 3.6 min.", "r²SCAN relaxation, 2 runs (spin-polarised, 5 steps): 10 s (10 atoms, 196 k-points) and 46 s (20 atoms, 100 k-points) on 16 vCPUs (AMD EPYC).", "r²SCAN single point with band energies (20 atoms, 243 k-points, bands at 65 k-points, spin-polarised): 76 s on 16 vCPUs (AMD EPYC).", "Together these used 98 vCPU-minutes."]}}